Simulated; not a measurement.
{"formula": "K2Sn2S5", "space_group": "C2/c", "property": "an insulator's quasiparticle gap, as photoemission measures it", "method": {"name": "G₀W₀, starting from the crystal as relaxed in r²SCAN+rVV10", "program": "dft", "settings": {"start": "r²SCAN"}, "as_run": ["G₀W₀ from r²SCAN, by the DFT code, on the structure that r²SCAN+rVV10 relaxed in the DFT code, with the screening's full dependence on frequency and without spin–orbit coupling or phonons."], "by_quantity": ["band gap, least direct gap: G₀W₀ from r²SCAN"], "in_general": "One step of many-body perturbation theory corrects a starting functional's band edges for screened exchange and correlation. Excitons, phonons and spin–orbit coupling, which usually lower absorption edges, are left out. Started from r²SCAN it averaged 0.1 eV above 24 simple solids' measured gaps, and started from HSE06 0.3, scattering by 0.2. From r²SCAN, shallow filled d levels left gaps too narrow, by 1.4 eV in CuCl and 0.5 in ZnO, probably partly because our basis is incomplete. The DFT code calculates the quasiparticle levels. Our own scripts extrapolate them in plane waves and k-points, interpolate the corrections onto the crystal's denser bands, and for heavy atoms may estimate spin–orbit coupling from its effect in r²SCAN."}, "notes": ["G₀W₀ from r²SCAN, by the DFT code, on the structure that r²SCAN+rVV10 relaxed in the DFT code, with the screening's full dependence on frequency and without spin–orbit coupling or phonons."], "values": {"band_gap_by_G₀W₀_from_r²SCAN_in_eV": 2.81, "least_direct_gap_by_G₀W₀_from_r²SCAN_in_eV": 3.0, "excess_of_the_least_direct_gap_over_the_band_gap_by_G₀W₀_from_r²SCAN_in_eV": 0.19}, "structure": {"cell": {"a": 11.04, "b": 7.705, "c": 11.628, "beta": 108.19}, "sites": [["K", "8f", 0.2219, 0.1653, 0.3177], ["Sn", "8f", 0.0934, 0.3419, 0.9416], ["S", "4e", 0, 0.8236, 0.25], ["S", "8f", 0.02, 0.3677, 0.1191], ["S", "8f", 0.1965, 0.0476, 0.0396]], "relaxed_in": "r²SCAN+rVV10", "starting_structure": "a calculated one from the Materials Project"}, "notes_on_the_results": {"notes": ["Band gap by G₀W₀: 2.81 eV, indirect, from the zone-boundary point k = (1, 0, 0) to Γ. The least direct gap is 3.00 eV, at Γ. Here k is in the reciprocal axes of the conventional cell.", "In r²SCAN without rVV10, G₀W₀'s two edge states lie 1.90 eV apart. With bare exact exchange in place of r²SCAN's exchange and correlation they would lie 7.9 eV apart, so screening takes back 5.1 eV. The quasiparticles' weights Z are 0.75 at the top and 0.79 at the bottom.", "Convergence: 15 k-points, with the screening and the empty bands cut off at 100 eV, give an unconverged 2.79 eV. Extrapolating the mesh, from 4 and 15 points, changes that by +0.01 eV. Extrapolating the basis, by runs with harder PAW files and cutoffs of up to 260 eV on a coarser mesh, and by a remainder that is fitted to higher cutoffs in small cells, changes it by +0.02 eV. The numerical error is about ±0.05 eV, mostly from the basis.", "Spin–orbit coupling changes r²SCAN's gap by under 0.02 eV."], "on_the_method": {"caveats": ["The numerical error is about ±0.05 eV, mostly from the basis."], "uncertainty_of_the_calculation": {"band gap": "0.05 eV"}}}, "run_times": {"this_calculation": ["G₀W₀@r²SCAN quasiparticle energies with their ground state, 3 runs (18 atoms): from 18 s (2 k-points, 1,143 bands, 100 eV screening cutoff) to 37 s (2 k-points, 1,240 bands, 105 eV screening cutoff) on 4 vCPUs (AMD EPYC), summing to 82 s.", "G₀W₀@r²SCAN quasiparticle energies with their ground state, 2 runs (18 atoms): 26 s (15 k-points, 1,143 bands, 100 eV screening cutoff) and 29 s (2 k-points, 2,353 bands, 165 eV screening cutoff) on 16 vCPUs (AMD EPYC).", "G₀W₀@r²SCAN quasiparticle energies with their ground state (18 atoms, 2 k-points, 4,564 bands, 260 eV screening cutoff): 72 s on 60 vCPUs (AMD EPYC).", "r²SCAN+rVV10 single point with band energies, 2 runs (18 atoms, 24 k-points): 7 s (bands at 1 k-point) and 8 s (bands at 5 k-points) on 4 vCPUs (AMD EPYC).", "r²SCAN single point (18 atoms, 24 k-points): 9 s on 4 vCPUs (AMD EPYC).", "r²SCAN single point (18 atoms, 96 k-points): 6 s on 16 vCPUs (AMD EPYC).", "r²SCAN single point with band energies, 2 runs (18 atoms, 24 k-points): 8 s (bands at 18 k-points) and 9 s (bands at 51 k-points) on 16 vCPUs.", "r²SCAN single point with band energies (18 atoms, 24 k-points, bands at 1 k-point): 7 s on 4 vCPUs (AMD EPYC).", "r²SCAN+SOC single point with band energies (18 atoms, 24 k-points, with a search for the band edges over many further k-points): 18 s on 16 vCPUs (AMD EPYC).", "Together these used 1.8 vCPU-hours."]}}